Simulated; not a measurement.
{"formula": "C12H14AgN3O3S", "space_group": "Pc", "property": "band gap", "method": {"name": "HSE06, without phonons or spin–orbit coupling, but for the values that name the coupling", "program": "dft", "known_error": "In our tests on 80 compounds of Cu or Ag, HSE06 missed the measured gap by 0.35 eV on average, and was usually too narrow."}, "notes": ["Coordinates of k are in the reciprocal axes of the conventional cell."], "structure": {"cell": {"a": 8.451, "b": 7.373, "c": 12.483, "beta": 124.88}, "sites": [["Ag", "2a", -0.0013, 0.0388, 0.0011], ["C", "2a", 0.268, 0.3189, 0.6356], ["C", "2a", 0.3046, 0.1721, 0.9394], ["C", "2a", 0.346, 0.3579, 0.9612], ["C", "2a", 0.3846, 0.1547, 0.7037], ["C", "2a", 0.3957, 0.1531, 0.2375], ["C", "2a", 0.4572, 0.0472, 1.0005], ["C", "2a", 0.5351, 0.417, 0.0371], ["C", "2a", 0.5844, 0.1594, 0.7919], ["C", "2a", 0.596, 0.1488, 0.3241], ["C", "2a", 0.6463, 0.1076, 0.0771], ["C", "2a", 0.6865, 0.2928, 0.0938], ["C", "2a", 0.7122, 0.3141, 0.3899], ["O", "2a", 0.0462, 0.2627, 0.2922], ["O", "2a", 0.9177, 0.436, 0.7027], ["O", "2a", 0.9773, 0.3496, 0.0809], ["N", "2a", 0.1142, 0.1146, 0.8634], ["N", "2a", 0.2915, 0.0042, 0.1785], ["N", "2a", 0.6883, 0.0106, 0.8516], ["H", "2a", 0.0229, 0.2114, 0.7998], ["H", "2a", 0.0921, -0.0116, 0.8235], ["H", "2a", 0.1883, 0.3028, 0.5296], ["H", "2a", 0.2282, 0.4544, 0.9167], ["H", "2a", 0.1618, 0.3414, 0.6578], ["H", "2a", 0.3584, 0.4391, 0.6636], ["H", "2a", 0.3154, 0.2782, 0.2157], ["H", "2a", 0.425, 0.0969, 0.4856], ["H", "2a", 0.5675, 0.4393, 0.553], ["H", "2a", 0.6633, 0.286, 0.8165], ["H", "2a", 0.6202, 0.4328, 0.3638], ["H", "2a", 0.8137, 0.3383, 0.3636], ["H", "2a", 0.7636, 0.01, 0.1224], ["H", "2a", 0.7973, 0.2992, 0.4961], ["S", "2a", 0.9254, 0.373, 0.1742]], "relaxed_in": "r²SCAN+rVV10", "starting_structure": "a measured one from the Crystallography Open Database"}, "values": {"band_gap_eV": 2.79, "gap_type": "direct", "valence_top_at": "zone-boundary point k = (0.5, 0, 0)", "conduction_bottom_at": "zone-boundary point k = (0.5, 0, 0)", "least_direct_gap_eV": 2.79, "band_gap_with_spin_orbit_eV": 2.78}, "ground_state": {"method": "r²SCAN+rVV10", "program": "dft", "energy_above_hull_meV_per_atom": 204, "band_gap_eV": 1.85, "magnetic_order": "none"}, "notes_on_the_results": {"notes": ["The gap with spin–orbit coupling is HSE06's, less the 0.01 eV that the coupling takes from the gap in r²SCAN on this structure.", "The remaining notes are on the crystal's structure and ground state.", "Its volume ends 6% smaller than in the measured structure from which it began. The calculation leaves out thermal and zero-point expansion."]}, "run_times": {"this_property": ["HSE06 single point with band energies (68 atoms, 18 k-points, bands at 6 k-points): 47 s on 32 vCPUs (AMD EPYC).", "r²SCAN single point, 2 runs (68 atoms): 13 s (18 k-points) and 31 s (75 k-points) on 16 vCPUs (AMD EPYC).", "r²SCAN single point with band energies, 3 runs (68 atoms, 18 k-points): from 15 s (bands at 10 k-points) to 36 s (bands at 31 k-points) on 16 vCPUs (AMD EPYC), summing to 84 s.", "r²SCAN+SOC single point with band energies (68 atoms, 18 k-points, with a search for the band edges over many further k-points): 2.6 min on 16 vCPUs (AMD EPYC).", "Together these used 1.7 vCPU-hours.", "Of these, the runs added for a study of the band edges with spin–orbit coupling (methods run: r²SCAN, r²SCAN+SOC) used 76 vCPU-minutes.", "A calculation may also rest on runs that weren't added for it."]}}